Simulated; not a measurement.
{"formula": "Cr2TiTe4", "space_group": "C2/m", "property": "surface energy and work function", "of": {"face": "(1 0 0)", "terminations": ["Te, with Ti at 1.68 Å beneath it as cut", "Te, with Cr at 1.48 Å beneath it as cut"]}, "method": {"name": "r²SCAN+rVV10 on a slab", "program": "dft", "known_error": "In our r²SCAN tests on four faces of Fe and Ni, work functions were 0.25 to 1.0 eV too low, and Fe's mean surface energy matched measurement; other magnets' are untested."}, "notes": ["The slab was started in the crystal's magnetic order, and no other was tried at the face.", "The surface stress is rough: in our test on one face of a metal, it went from 0.8 to 1.9 N/m with the mesh and the thickness.", "The moments are sizes, for each element's outermost atoms, however deep those lie. Each is within a sphere whose radius is about 0.4 of its atom's shortest bond, so a change in that bond at the face changes the value by that alone.", "The cut isn't flat, but goes round some atoms.", "The cut breaks 10.9 Cr–Te (2.80 to 2.84 Å), 3.6 Cr–Ti (3.28 Å) and 3.6 Ti–Te (2.79 Å) bonds per nm², for the two new faces together.", "The slab's two sides differ, so its energy and stress are their means, and any pair of numbers is in the order of the terminations.", "The slab is bare and stoichiometric. A learned potential (PET-OMat) chose its cut and starting positions, from which r²SCAN+rVV10 relaxed it, with its middle held. A reconstruction may have been missed, and no other thickness was tried.", "The values leave out spin–orbit coupling.", "The remaining notes are on the crystal's structure and ground state.", "r²SCAN+rVV10 can give a metal moments that are too large, or that the real one lacks, and can choose the wrong order."], "structure": {"cell": {"a": 14.369, "b": 3.937, "c": 7.02, "beta": 118.48}, "sites": [["Cr", "4i", 0.2594, 0, 0.2761], ["Ti", "2a", 0, 0, 0], ["Te", "4i", 0.1235, 0, 0.45], ["Te", "4i", 0.3667, 0, 0.0315]], "relaxed_in": "r²SCAN+rVV10", "starting_structure": "a calculated one from the Materials Project", "slab": {"atoms": 14, "thickness_A": 12.6, "surface_cell": {"a": 3.94, "b": 7.02, "gamma": 90.0}}}, "values": {"mean_surface_energy_J_per_m2": 0.82, "work_function_eV": [5.15, 5.05], "mean_tensile_surface_stress_averaged_over_directions_N_per_m": 0.2, "outer_atoms_move_out_from_slab_middle_A": [{"Te": 0.01}, {"Te": -0.03}], "moment_within_spheres_of_topmost_atoms_μB": [{"Ti": 0.63, "Cr": 3.42}, {"Ti": 1.21, "Cr": 3.51}], "their_moment_within_spheres_in_the_crystal_μB": [{"Ti": 1.17, "Cr": 3.38}, {"Ti": 1.17, "Cr": 3.38}]}, "ground_state": {"method": "r²SCAN+rVV10", "program": "dft", "energy_above_hull_meV_per_atom": 0, "magnetic_order": "ferromagnetic"}, "notes_on_the_results": {"notes": ["Another cut of this face gives 0.89 J/m².", "The remaining notes are on the crystal's structure and ground state.", "An estimate puts this formula's other structure higher. It rests on a stored DFT result in the DFT code's r²SCAN, shifted by a fit to the scale of the DFT code's r²SCAN+rVV10. Only the shift depends on a structure that a learned potential relaxed."]}, "run_times": {"this_property": ["The learned potential PET-OMat, first guess at the structure, which DFT may not use (7 atoms): 8 s on 4 vCPUs (Intel Xeon).", "The learned potential PET-OMat, screening and relaxations of candidate slabs, 3 runs (at most 96 atoms): from 35 s (1 face) to 3.4 min (15 faces) on 16 vCPUs, summing to 4.6 min.", "r²SCAN+rVV10 relaxation in a fixed cell, 5 runs (spin-polarised, cell with vacuum): from 38 s (14 atoms, 50 k-points, 4 steps) to 3.3 min (28 atoms, 25 k-points, 5 steps) on 16 vCPUs (AMD EPYC), summing to 9.6 min.", "r²SCAN+rVV10 single point, 10 runs (spin-polarised): from 62 s (14 atoms, 112 k-points, cell with vacuum) to 3.2 min (28 atoms, 56 k-points, cell with vacuum) on 16 vCPUs (AMD EPYC), summing to 17 min.", "r²SCAN+rVV10 single point with band energies (28 atoms, 56 k-points, bands at 16 k-points, spin-polarised, cell with vacuum): 2.0 min on 16 vCPUs (AMD EPYC).", "Together these used 8.8 vCPU-hours.", "These runs were for 5 cuts of its faces together."]}}